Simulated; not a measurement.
{"formula": "Li2LaIrH8", "space_group": "P-3", "property": "band gap", "method": {"name": "HSE06, without phonons or spin–orbit coupling, but for the values that name the coupling", "program": "dft", "known_error": "In our tests on nine compounds of Pd, Pt or Ir without moments, none an oxide, fluoride or chloride, HSE06 missed the measured gap by 0.3 eV on average, either way."}, "notes": ["If this gap lies between the filled and the empty d levels of Ir, excitations within that shell can absorb light far below it.", "The change that spin–orbit coupling makes to the gap is from HSE06 made self-consistent with it."], "structure": {"cell": {"a": 4.534, "c": 6.328}, "sites": [["Li", "2d", "1/3", "2/3", 0.3876], ["La", "1a", 0, 0, 0], ["Ir", "1b", 0, 0, 0.5], ["H", "2d", "1/3", "2/3", 0.0579], ["H", "6g", 0.1378, 0.3376, 0.6556]], "relaxed_in": "r²SCAN", "starting_structure": "a calculated one from the Alexandria database"}, "values": {"band_gap_eV": 2.95, "gap_type": "indirect", "valence_top_at": "Γ", "conduction_bottom_at": "M", "least_direct_gap_eV": 3.44, "least_direct_gap_at": "Γ", "band_gap_with_spin_orbit_eV": 2.98, "least_direct_gap_with_spin_orbit_eV": 3.36}, "ground_state": {"method": "r²SCAN", "program": "dft", "energy_above_hull_meV_per_atom": 7, "band_gap_eV": 2.52, "band_gap_with_spin_orbit_eV": 2.54, "magnetic_order": "none"}, "run_times": {"this_property": ["HSE06 single point with band energies (12 atoms, 81 k-points, bands at 3 k-points): 13 s on 16 vCPUs (Intel Xeon).", "HSE06 single point (12 atoms, 36 k-points): 7 s on 16 vCPUs (Intel Xeon).", "HSE06+SOC single point (12 atoms, 36 k-points): 22 s on 16 vCPUs (Intel Xeon).", "Together these used 11 vCPU-minutes."]}}